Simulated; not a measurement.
{"formula": "Li6Ni2O7", "space_group": "P-1", "property": "band gap", "method": {"name": "HSE06, without phonons or spin–orbit coupling, but for the values that name the coupling", "program": "dft", "known_error": "In our tests on eight compounds of Cr, Fe, Co or Ni without moments, HSE06's gap was always wider than the measured one, by 0.5 to 2.3 eV, about as much as it lay above plain r²SCAN's."}, "notes": ["If this gap lies between the filled and the empty d levels of Ni, HSE06 may overstate it, since in pyrite it sets such levels over 1 eV farther apart than GW does (Zhang and Jiang, 2021, Front. Chem. 9, 747972).", "HSE06's band edges were sought on its k-mesh, at points where the ground state's bands lie at or near their edges, and where its own levels pointed to a narrower gap. So a place that symmetry doesn't fix is usually taken from those bands, and is only rough.", "Coordinates of k are in the reciprocal axes of the conventional cell."], "structure": {"cell": {"a": 4.831, "b": 4.911, "c": 5.625, "alpha": 87.87, "beta": 73.49, "gamma": 78.82}, "sites": [["Li", "2i", 0.2711, 0.58, 0.4413], ["Li", "2i", 0.2695, 0.1329, 0.1693], ["Li", "2i", 0.2804, 0.1345, 0.7026], ["Ni", "2i", 0.2465, 0.6292, 0.9352], ["O", "1a", 0, 0, 0], ["O", "2i", 0.0043, 0.5072, 0.7732], ["O", "2i", 0.4644, 0.7618, 0.6446], ["O", "2i", 0.4879, 0.7121, 0.1172]], "relaxed_in": "r²SCAN+U (U = 2.4 eV on Ni)", "starting_structure": "a calculated one from the Open Quantum Materials Database"}, "values": {"band_gap_eV": 2.03, "gap_type": "indirect", "valence_top_at": "near k = (0.17, −0.33, 0.5)", "conduction_bottom_at": "Γ", "least_direct_gap_eV": 2.09, "least_direct_gap_at": "Γ", "band_gap_with_spin_orbit_eV": 2.03}, "ground_state": {"method": "r²SCAN+U", "program": "dft", "energy_above_hull_meV_per_atom": 60, "band_gap_eV": 0.93, "magnetic_order": "none"}, "notes_on_the_results": {"notes": ["Spin–orbit coupling doesn't change the gap in r²SCAN on this structure, and so is taken not to change HSE06's."]}, "run_times": {"this_property": ["HSE06 single point with band energies (15 atoms, 144 k-points, bands at 6 k-points): 35 s on 16 vCPUs (Intel Xeon).", "r²SCAN single point (15 atoms, 75 k-points): 9 s on 4 vCPUs (Intel Xeon).", "r²SCAN single point (15 atoms, 320 k-points): 18 s on 16 vCPUs (Intel Xeon).", "r²SCAN single point with band energies, 3 runs (15 atoms, 196 k-points): from 8 s (bands at 15 k-points) to 13 s (bands at 557 k-points) on 16 vCPUs (Intel Xeon), summing to 30 s.", "r²SCAN+SOC single point with band energies (15 atoms, 140 k-points, with a search for the band edges over many further k-points): 17 s on 16 vCPUs (Intel Xeon).", "Together these used 27 vCPU-minutes.", "Of these, the runs added for a hybrid functional (methods run: HSE06) used 9.3 vCPU-minutes.", "Of these, the runs added for a study of the band edges with spin–orbit coupling (methods run: r²SCAN, r²SCAN+SOC) used 18 vCPU-minutes.", "A calculation may also rest on runs that weren't added for it."]}}